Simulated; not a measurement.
{"series": "A free film of monoclinic (P2₁/c) HfO2 with (-111) faces, with its lattice free, bare", "what_changes": "the thickness", "about": "These values are gathered from the members' own records, and the series may have further members that aren't given here. A pair of members is compared in the methods that have both. The methods disagree on it if two put it in opposite orders, each by more than any stated margin, and it's otherwise too close to tell if one is within that margin. Signs are counted likewise. A percentage is null where the mean size is within the margin. Agreement between methods doesn't show that they're right.", "quantities": [{"quantity": "the mean surface energy of its two faces, in J/m²", "methods_and_checks": ["Single points, in VASP unless another code is named, on r²SCAN+rVV10 structures that the learned potential PET-MAD searched, at 0 K with static nuclei. One-shot HSE06 is HSE06's energy and levels on r²SCAN+rVV10's orbitals, without self-consistency. r²SCAN+rVV10's bare surface energies, as means over Wulff shapes, against 17 measured on oxides, nearly all by calorimetry on powders: 28% off on average (our mark is 25%), and 7 are too large in size; the changes between them are 79% off (mark 50%), and 37 of 49 go the right way. This missed our marks. The measurements disagree too: monoclinic ZrO2 has 3.45 J/m² by its heat of solution (Radha et al., 2009), and 1.93 by that of adsorbing water (Drazin and Castro, 2015). r²SCAN+rVV10's shifts of the outer atoms, against 18 from diffraction on TiO2, Al2O3, MgO and ZnO: 64% off on average (our mark is 40%), and 12 are too large in size; 16 of 18 have the right sign. This missed our marks. A search with twice the effort, from another seed, found a lower form, by over 0.02 J/m², in 0 of 40 bare films that keep their phase. The largest gain was 0.00 J/m², or 0% of their mean surface energy. The records give the forms so found, but a film with no such start may have missed as much."], "members": [{"member": "2 layers", "r²SCAN+rVV10": 1.374, "r²SCAN": 1.165, "PBEsol": 1.078, "LDA": 1.251, "one-shot HSE06": 1.027, "HSE06": 1.024}, {"member": "3 layers", "r²SCAN+rVV10": 1.451, "r²SCAN": 1.227, "PBEsol": 1.128, "LDA": 1.3, "one-shot HSE06": 1.087, "HSE06": 1.083}, {"member": "5 layers", "r²SCAN+rVV10": 1.473, "r²SCAN": 1.246, "PBEsol": 1.146, "LDA": 1.316, "one-shot HSE06": 1.105}, {"member": "8 layers", "r²SCAN+rVV10": 1.484, "r²SCAN": 1.256, "PBEsol": 1.155, "LDA": 1.325, "one-shot HSE06": 1.111}], "agreement": {"margin": 0.02, "all methods": {"on_each_member's_sign": {"agree": 4, "disagree": 0}, "on_each_pair's_order": {"agree": 4, "disagree": 0, "too_close_to_tell": 2}}, "r²SCAN against r²SCAN+rVV10": {"on_each_member's_sign": {"agree": 4, "disagree": 0}, "on_each_pair's_order": {"agree": 4, "disagree": 0, "too_close_to_tell": 2}, "mean_difference": -0.222, "mean_absolute_difference_as_percent_of_the_mean_size": 15.4, "mean_absolute_difference_in_changes_between_members_as_percent_of_their_mean_size": 17.0}, "PBEsol against r²SCAN+rVV10": {"on_each_member's_sign": {"agree": 4, "disagree": 0}, "on_each_pair's_order": {"agree": 4, "disagree": 0, "too_close_to_tell": 2}, "mean_difference": -0.319, "mean_absolute_difference_as_percent_of_the_mean_size": 22.1, "mean_absolute_difference_in_changes_between_members_as_percent_of_their_mean_size": 29.3}, "LDA against r²SCAN+rVV10": {"on_each_member's_sign": {"agree": 4, "disagree": 0}, "on_each_pair's_order": {"agree": 4, "disagree": 0, "too_close_to_tell": 2}, "mean_difference": -0.148, "mean_absolute_difference_as_percent_of_the_mean_size": 10.2, "mean_absolute_difference_in_changes_between_members_as_percent_of_their_mean_size": 32.4}, "one-shot HSE06 against r²SCAN+rVV10": {"on_each_member's_sign": {"agree": 4, "disagree": 0}, "on_each_pair's_order": {"agree": 4, "disagree": 0, "too_close_to_tell": 2}, "mean_difference": -0.363, "mean_absolute_difference_as_percent_of_the_mean_size": 25.1, "mean_absolute_difference_in_changes_between_members_as_percent_of_their_mean_size": 23.3}, "HSE06 against r²SCAN+rVV10": {"on_each_member's_sign": {"agree": 2, "disagree": 0}, "on_each_pair's_order": {"agree": 1, "disagree": 0}, "mean_difference": -0.359, "mean_absolute_difference_as_percent_of_the_mean_size": 25.4, "mean_absolute_difference_in_changes_between_members_as_percent_of_their_mean_size": 23.4}}}, {"quantity": "the film's energy over the compound's usual crystal, in meV per cation", "methods_and_checks": ["Single points, in VASP unless another code is named, on r²SCAN+rVV10 structures that the learned potential PET-MAD searched, at 0 K with static nuclei. One-shot HSE06 is HSE06's energy and levels on r²SCAN+rVV10's orbitals, without self-consistency. r²SCAN+rVV10's bare surface energies, as means over Wulff shapes, against 17 measured on oxides, nearly all by calorimetry on powders: 28% off on average (our mark is 25%), and 7 are too large in size; the changes between them are 79% off (mark 50%), and 37 of 49 go the right way. This missed our marks. The measurements disagree too: monoclinic ZrO2 has 3.45 J/m² by its heat of solution (Radha et al., 2009), and 1.93 by that of adsorbing water (Drazin and Castro, 2015). r²SCAN+rVV10's shifts of the outer atoms, against 18 from diffraction on TiO2, Al2O3, MgO and ZnO: 64% off on average (our mark is 40%), and 12 are too large in size; 16 of 18 have the right sign. This missed our marks. A search with twice the effort, from another seed, found a lower form, by over 0.02 J/m², in 0 of 40 bare films that keep their phase. The largest gain was 0.00 J/m², or 0% of their mean surface energy. The records give the forms so found, but a film with no such start may have missed as much."], "members": [{"member": "2 layers", "r²SCAN+rVV10": 933.8, "r²SCAN": 791.7, "PBEsol": 732.7, "LDA": 850.5, "one-shot HSE06": 698.3, "HSE06": 696.2}, {"member": "3 layers", "r²SCAN+rVV10": 657.3, "r²SCAN": 555.9, "PBEsol": 511.3, "LDA": 589.1, "one-shot HSE06": 492.5, "HSE06": 490.7}, {"member": "5 layers", "r²SCAN+rVV10": 400.5, "r²SCAN": 338.8, "PBEsol": 311.5, "LDA": 357.9, "one-shot HSE06": 300.4}, {"member": "8 layers", "r²SCAN+rVV10": 252.1, "r²SCAN": 213.5, "PBEsol": 196.3, "LDA": 225.1, "one-shot HSE06": 188.7}], "agreement": {"margin": 7.0, "all methods": {"on_each_member's_sign": {"agree": 4, "disagree": 0}, "on_each_pair's_order": {"agree": 6, "disagree": 0}}, "r²SCAN against r²SCAN+rVV10": {"on_each_member's_sign": {"agree": 4, "disagree": 0}, "on_each_pair's_order": {"agree": 6, "disagree": 0}, "mean_difference": -85.9, "mean_absolute_difference_as_percent_of_the_mean_size": 15.3, "mean_absolute_difference_in_changes_between_members_as_percent_of_their_mean_size": 15.2}, "PBEsol against r²SCAN+rVV10": {"on_each_member's_sign": {"agree": 4, "disagree": 0}, "on_each_pair's_order": {"agree": 6, "disagree": 0}, "mean_difference": -123.0, "mean_absolute_difference_as_percent_of_the_mean_size": 21.9, "mean_absolute_difference_in_changes_between_members_as_percent_of_their_mean_size": 21.4}, "LDA against r²SCAN+rVV10": {"on_each_member's_sign": {"agree": 4, "disagree": 0}, "on_each_pair's_order": {"agree": 6, "disagree": 0}, "mean_difference": -55.3, "mean_absolute_difference_as_percent_of_the_mean_size": 9.9, "mean_absolute_difference_in_changes_between_members_as_percent_of_their_mean_size": 8.4}, "one-shot HSE06 against r²SCAN+rVV10": {"on_each_member's_sign": {"agree": 4, "disagree": 0}, "on_each_pair's_order": {"agree": 6, "disagree": 0}, "mean_difference": -141.0, "mean_absolute_difference_as_percent_of_the_mean_size": 25.1, "mean_absolute_difference_in_changes_between_members_as_percent_of_their_mean_size": 25.2}, "HSE06 against r²SCAN+rVV10": {"on_each_member's_sign": {"agree": 2, "disagree": 0}, "on_each_pair's_order": {"agree": 1, "disagree": 0}, "mean_difference": -202.0, "mean_absolute_difference_as_percent_of_the_mean_size": 25.4, "mean_absolute_difference_in_changes_between_members_as_percent_of_their_mean_size": 25.7}}}, {"quantity": "the film's gap, in eV", "methods_and_checks": ["Single points, in VASP unless another code is named, on r²SCAN+rVV10 structures that the learned potential PET-MAD searched, at 0 K with static nuclei. One-shot HSE06 is HSE06's energy and levels on r²SCAN+rVV10's orbitals, without self-consistency. The crystals' ionisation energies in HSE06, one-shot or self-consistent, against 9 from photoemission on oxides and GaN: 7% off on average (our mark is 10%), and 3 are too large in size; the changes between them are 71% off (mark 50%), and 24 of 27 go the right way. This missed our marks. A search with twice the effort, from another seed, found a lower form, by over 0.02 J/m², in 0 of 40 bare films that keep their phase. The largest gain was 0.00 J/m², or 0% of their mean surface energy. The records give the forms so found, but a film with no such start may have missed as much. One-shot gaps are wider than self-consistent ones by 10% in TiO2, 32% in CeO2, and within 5% of them in our other compounds that had both."], "members": [{"member": "2 layers", "r²SCAN+rVV10": 4.82, "one-shot HSE06": 5.99, "HSE06": 5.86}, {"member": "3 layers", "r²SCAN+rVV10": 4.37, "one-shot HSE06": 5.59, "HSE06": 5.48}, {"member": "5 layers", "r²SCAN+rVV10": 4.18, "one-shot HSE06": 5.4}, {"member": "8 layers", "r²SCAN+rVV10": 4.13, "one-shot HSE06": 5.34}], "agreement": {"margin": 0.05, "all methods": {"on_each_member's_sign": {"agree": 4, "disagree": 0}, "on_each_pair's_order": {"agree": 5, "disagree": 0, "too_close_to_tell": 1}}, "one-shot HSE06 against r²SCAN+rVV10": {"on_each_member's_sign": {"agree": 4, "disagree": 0}, "on_each_pair's_order": {"agree": 5, "disagree": 0, "too_close_to_tell": 1}, "mean_difference": 1.21, "mean_absolute_difference_as_percent_of_the_mean_size": 27.5, "mean_absolute_difference_in_changes_between_members_as_percent_of_their_mean_size": 7.1}, "HSE06 against r²SCAN+rVV10": {"on_each_member's_sign": {"agree": 2, "disagree": 0}, "on_each_pair's_order": {"agree": 1, "disagree": 0}, "mean_difference": 1.08, "mean_absolute_difference_as_percent_of_the_mean_size": 23.4, "mean_absolute_difference_in_changes_between_members_as_percent_of_their_mean_size": 15.6}}}, {"quantity": "the crystal's ionisation energy through the film's faces, as their mean, in eV", "methods_and_checks": ["Single points, in VASP unless another code is named, on r²SCAN+rVV10 structures that the learned potential PET-MAD searched, at 0 K with static nuclei. One-shot HSE06 is HSE06's energy and levels on r²SCAN+rVV10's orbitals, without self-consistency. The crystals' ionisation energies in HSE06, one-shot or self-consistent, against 9 from photoemission on oxides and GaN: 7% off on average (our mark is 10%), and 3 are too large in size; the changes between them are 71% off (mark 50%), and 24 of 27 go the right way. This missed our marks. A search with twice the effort, from another seed, found a lower form, by over 0.02 J/m², in 0 of 40 bare films that keep their phase. The largest gain was 0.00 J/m², or 0% of their mean surface energy. The records give the forms so found, but a film with no such start may have missed as much. One-shot gaps are wider than self-consistent ones by 10% in TiO2, 32% in CeO2, and within 5% of them in our other compounds that had both."], "members": [{"member": "2 layers", "r²SCAN+rVV10": 7.24, "one-shot HSE06": 7.97, "HSE06": 7.94}, {"member": "3 layers", "r²SCAN+rVV10": 7.27, "one-shot HSE06": 8.01, "HSE06": 7.97}, {"member": "5 layers", "r²SCAN+rVV10": 7.28, "one-shot HSE06": 8.02}, {"member": "8 layers", "r²SCAN+rVV10": 7.29, "one-shot HSE06": 8.02}], "agreement": {"margin": 0.05, "all methods": {"on_each_member's_sign": {"agree": 4, "disagree": 0}, "on_each_pair's_order": {"agree": 0, "disagree": 0, "too_close_to_tell": 6}}, "one-shot HSE06 against r²SCAN+rVV10": {"on_each_member's_sign": {"agree": 4, "disagree": 0}, "on_each_pair's_order": {"agree": 0, "disagree": 0, "too_close_to_tell": 6}, "mean_difference": 0.735, "mean_absolute_difference_as_percent_of_the_mean_size": 10.1, "mean_absolute_difference_in_changes_between_members_as_percent_of_their_mean_size": null}, "HSE06 against r²SCAN+rVV10": {"on_each_member's_sign": {"agree": 2, "disagree": 0}, "on_each_pair's_order": {"agree": 0, "disagree": 0, "too_close_to_tell": 1}, "mean_difference": 0.7, "mean_absolute_difference_as_percent_of_the_mean_size": 9.6, "mean_absolute_difference_in_changes_between_members_as_percent_of_their_mean_size": null}}}, {"quantity": "the mean strain of the free lattice, in per cent", "methods_and_checks": ["Single points, in VASP unless another code is named, on r²SCAN+rVV10 structures that the learned potential PET-MAD searched, at 0 K with static nuclei. One-shot HSE06 is HSE06's energy and levels on r²SCAN+rVV10's orbitals, without self-consistency. It hasn't been checked against measurements. A search with twice the effort, from another seed, found a lower form, by over 0.02 J/m², in 0 of 40 bare films that keep their phase. The largest gain was 0.00 J/m², or 0% of their mean surface energy. The records give the forms so found, but a film with no such start may have missed as much."], "members": [{"member": "2 layers", "r²SCAN+rVV10": -2.79}, {"member": "3 layers", "r²SCAN+rVV10": -1.42}, {"member": "5 layers", "r²SCAN+rVV10": -0.89}, {"member": "8 layers", "r²SCAN+rVV10": -0.57}]}]}